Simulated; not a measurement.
{"formula": "V2AlSb3", "space_group": "P-4m2", "property": "Bader charges", "method": {"name": "r²SCAN, with Bader's analysis of the density", "program": "our DFT code", "known_error": "In our tests on over 100 crystals, our DFT code's and VASP's mean charges of an element differed by 0.01 e in the median, and by about 0.3 e at most, in perchlorates, where our DFT code's match a calculation with all the electrons."}, "notes": ["Sites are numbered by element in the order of the structure's list, and are given only where an element's atoms differ by 0.05 e or more.", "A Bader charge is not an oxidation state: in a salt it's usually smaller, and in an alloy it also counts how the atoms share the space.", "Our own script averages the atoms' charges, and gives any maximum of the density on a bond between two like atoms of a non-metal or metalloid to those atoms.", "Electrons between the atoms, as in an electride, count as an atom's unless the density has a maximum there.", "The values leave out spin–orbit coupling."], "caution": "The crystal's structure or ground state is in some doubt; see the notes after the results.", "values": {"mean_charges_e": {"V": 0.74, "Al": 1.14, "Sb": -0.87}, "charges_of_unlike_sites_e": {"Sb1": -1.53, "Sb2": -0.54}, "mean_basin_volumes_Å3": {"V": 12.5, "Al": 10.2, "Sb": 25.8}}, "structure": {"cell": {"a": 3.76, "c": 7.957}, "sites": [["V", "2g", 0, 0.5, 0.2541], ["Al", "1a", 0, 0, 0], ["Sb", "1b", 0.5, 0.5, 0], ["Sb", "2g", 0, 0.5, 0.6163]], "relaxed_in": "r²SCAN", "starting_structure": "a calculated one from the Alexandria database"}, "ground_state": {"method": "r²SCAN", "program": "our DFT code", "energy_above_hull_meV_per_atom": 169, "magnetic_order": "antiferromagnetic", "kind_of_order_is_decided_in_this_method": false}, "notes_on_the_results": {"notes": ["The remaining notes are on the crystal's structure and ground state.", "The magnetic order is undecided, since the lowest states are too close to rank with confidence. Only some starts reach its moments, and DFT often gives such a metal moments that the real one lacks, so this one's may not be real."]}, "run_times": {"this_property": ["Our DFT code, r²SCAN single point with Bader charges (6 atoms, 784 k-points, spin-polarised): 3.5 min on 4 vCPUs (Intel Xeon)."]}}